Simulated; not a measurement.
{"formula": "CsZnPO4", "space_group": "Pna2_1", "property": "effective masses", "method": {"name": "r²SCAN without spin–orbit coupling or phonons, as the bare bands' conductivity masses, averaged over each edge's carriers at 300 K", "program": "The DFT code and BoltzTraP2 26.3.1", "known_error": "We have no test on bands as narrow as its holes', whose masses depend strongly on the functional, and whose real carriers often hop as small polarons, while in our tests the electrons' masses of 12 semiconductors were 8% off HSE06's."}, "notes": ["A carrier's mass is the harmonic mean over directions.", "The distance to the next band is the least at one k-point, among the states within 0.1 eV of the edge.", "A density-of-states mass gives the effective density of states at 300 K, and can lie under the conductivity mass where a band isn't parabolic.", "Values are capped at 50 mₑ. A heavier mass is only rough, and the interpolation's noise can make it far too light.", "The remaining notes are on the crystal's structure and ground state.", "The gap in r²SCAN is typically 20 to 30% too narrow, by our tests."], "values": {"electron_mass_mₑ": 0.47, "electron_masses_by_direction_mₑ": {"along b": 0.44, "along c": 0.46, "along a": 0.51}, "electron_density_of_states_mass_mₑ": 0.46, "effective_density_of_conduction_states_at_300_K_per_cm3": 7.9e+18, "conduction_bottom_at": "Γ", "distance_to_the_next_conduction_band_eV": 1.5, "hole_mass_mₑ": 25, "hole_masses_by_direction_mₑ": {"along a": 18, "along c": 21, "along b": "over 50"}, "hole_density_of_states_mass_mₑ": 15, "effective_density_of_valence_states_at_300_K_per_cm3": 1.5e+21, "valence_top_at": "Γ", "distance_to_the_next_valence_band_eV": 0.0}, "structure": {"cell": {"a": 9.387, "b": 9.269, "c": 5.406}, "sites": [["Cs", "4a", 0.0033, 0.2061, 0], ["Zn", "4a", 0.174, 0.5852, 0.0056], ["P", "4a", 0.1923, 0.4134, 0.5068], ["O", "4a", 0.0306, 0.3928, 0.5098], ["O", "4a", 0.2361, 0.7757, 0.105], ["O", "4a", 0.2362, 0.5411, 0.6743], ["O", "4a", 0.2449, 0.4447, 0.2411]], "relaxed_in": "r²SCAN", "starting_structure": "a calculated one from the Materials Project"}, "ground_state": {"method": "r²SCAN", "program": "dft", "energy_above_hull_meV_per_atom": 0, "magnetic_order": "none"}, "notes_on_the_results": {"notes": ["Holes, whose edge lies at Γ: 18.2 mₑ along a, 20.9 along c and 59 along b, with a harmonic mean of 25.1. Their density-of-states mass, with all bands and valleys, is 15.0 mₑ. At the edge's own wavevector, the next band lies 0.02 eV lower. Among the states within 0.1 eV of the edge, that vertical distance falls to zero."]}, "run_times": {"this_property": ["r²SCAN single point with band energies, 5 runs (28 atoms, 24 k-points): from 22 s (bands at 35 k-points) to 92 s (bands at 320 k-points) on 16 vCPUs (AMD EPYC), summing to 4.6 min.", "BoltzTraP2, band interpolation and Boltzmann transport (28 atoms, 11 bands, 181 irreducible k-points): 4 s on 4 vCPUs (Intel Xeon).", "Together these used 73 vCPU-minutes."]}}